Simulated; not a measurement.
{"formula": "MnNiPtZn", "space_group": "I-4m2", "property": "magnetic ground state among collinear orders", "method": {"name": "r²SCAN", "program": "dft", "known_error": "On metals of V to Ni other than oxides and halides in our tests, it told rightly whether a magnet has a net moment or is an antiferromagnet in 82 of 96, made strong magnets' net moments 14% too large on average, and gave moments to 13 of 22 that have no magnetic order. Its competing phases and elements may have used any of our builds. Put on one zero, their energies agreed within 0.13 meV per atom in nine of ten, but about one magnetic run in fifty ended in another state."}, "notes": ["The moments are spins alone, and a site's is that within a sphere whose radius is about 0.4 of its atom's shortest bond.", "The values with spin–orbit coupling rest on a further run, with no atom moved and the spins started along c. All the others leave it out.", "Plain r²SCAN's moments in the antiferromagnetic metals that we tested were about right where the measured ones are large, but 1 to 2 μB too high where those are about 2 μB or less. Plain r²SCAN also gives moments, small or large, to many metals that have no magnetic order."], "caution": "Some of these results are doubtful; see the notes after them.", "structure": {"cell": {"a": 3.882, "c": 7.014}, "sites": [["Mn", "2a", 0, 0, 0], ["Ni", "2c", 0, 0.5, 0.25], ["Pt", "2d", 0, 0.5, 0.75], ["Zn", "2b", 0, 0, 0.5]], "relaxed_in": "r²SCAN", "starting_structure": "a calculated one from the Open Quantum Materials Database"}, "values": {"magnetic_order": "antiferromagnetic", "kind_of_order_is_decided_in_this_method": true, "net_moment_μB_per_formula_unit": 0.0, "site_moments_μB": {"Mn": [3.86, -3.86]}, "with_spin_orbit": {"sizes_of_spin_moments_μB": {"Mn": 3.85}}, "without_it_on_the_same_k_points": {"sizes_of_spin_moments_μB": {"Mn": 3.86}}, "list_of_orders": [{"order": "the ground state's order (spins opposed in none of the Mn–Mn pairs at 3.94 Å, all at 4.42 Å and none at 6.86 Å)", "energy_meV_per_magnetic_atom": -46}, {"order": "parallel spins", "energy_meV_per_magnetic_atom": 0}, {"order": "spins opposed in none of the Mn–Mn pairs at 3.94 Å, half at 4.42 Å and all at 6.86 Å", "energy_meV_per_magnetic_atom": 14.2}, {"order": "spins opposed in half of the Mn–Mn pairs at 3.94 Å, half at 4.42 Å and all at 6.86 Å", "energy_meV_per_magnetic_atom": 45}, {"order": "spins opposed in all of the Mn–Mn pairs at 3.94 Å, half at 4.42 Å and none at 6.86 Å", "energy_meV_per_magnetic_atom": 78}]}, "ground_state": {"method": "r²SCAN", "program": "dft", "energy_above_hull_meV_per_atom": 18}, "notes_on_the_results": {"notes": ["By their coarse meshes of k-points, the list's energies can be several meV off.", "Spins are parallel out to 3.88 Å, and opposed in all of the Mn–Mn pairs at 4.45 Å and in none at 5.49 Å. The spins form alternating (001) layers, 3.5 Å apart.", "This is the lowest state found from nine collinear starts. The list's distances and energies, per Mn, are from rougher runs with fewer k-points, on the structure relaxed from parallel spins. With the two compared states relaxed and with the full k-points, this state lies 55 meV per Mn below parallel spins. The list leaves out further states, from +46 up."]}}